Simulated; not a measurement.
{"formula": "VFe9Al2", "space_group": "P4/mmm", "property": "magnetocrystalline anisotropy and orbital moments", "method": {"name": "r²SCAN with spin–orbit coupling, in the projected form, by second variation, summed by tetrahedra, without the spins' canting", "program": "dft", "known_error": "On 20 ferromagnetic metals in our tests, given their measured structures and orders, it had the measured easy direction for 16 and the anisotropy constant within a factor of two for 10, but another order can reverse its sign. r²SCAN has no unique form for spins that can tilt. On 60 random magnets with small cells, in the DFT code but with smearing, older PAW data and coarser k-meshes, the spin–orbit part in its multicollinear form, which we trust less, differed from the projected form's by a median of 21%, and had the other sign for 6."}, "notes": ["These values belong to the calculated collinear order, which may well not be the real one, and another order would have others.", "The anisotropy is for 0 K, and includes the dipolar energy. We haven't tested the orbital moments against measurements.", "The remaining notes are on the crystal's structure and ground state.", "r²SCAN puts the magnetic metals Cr, Fe and Co too low in energy beside many of their compounds, so one that has been made can seem unstable, most of all where that element is among its competing phases.", "r²SCAN can give a metal moments that are too large, or that the real one lacks, and can choose the wrong order."], "caution": "The crystal's structure or ground state is in some doubt; see the notes after the results.", "structure": {"cell": {"a": 3.565, "c": 11.393}, "sites": [["V", "1a", 0, 0, 0], ["Fe", "1c", 0.5, 0.5, 0], ["Fe", "2e", 0, 0.5, 0.5], ["Fe", "2h", 0.5, 0.5, 0.337], ["Fe", "4i", 0, 0.5, 0.1722], ["Al", "2g", 0, 0, 0.3358]], "relaxed_in": "r²SCAN", "starting_structure": "a guess, made by putting other elements into another crystal's structure, and relaxing or resizing it with learned potentials"}, "values": {"anisotropy_constant_MJ_per_m3": -0.44, "anisotropy_energy_meV_per_magnetic_atom": -0.04, "easy_plane_at_right_angles_to": "c", "direction_is_clear_of_the_k_point_error": true, "field_that_turns_it_out_of_the_plane_T": 0.71, "spin_magnetisation_T": 1.55, "orbital_moments_μB": {"spins along c": {"V": -0.041, "Fe1": 0.053, "Fe2": 0.05, "Fe3": 0.05, "Fe4": 0.058}, "spins along a": {"V": -0.042, "Fe1": 0.059, "Fe2": 0.052, "Fe3": 0.057, "Fe4": 0.061}}}, "ground_state": {"method": "r²SCAN", "program": "dft", "energy_above_hull_meV_per_atom": 60, "magnetic_order": "ferrimagnetic"}, "notes_on_the_results": {"notes": ["In the calculated order, spins are opposed in all of the Fe1–V pairs at 2.52 Å and in none of the Fe2–Fe2 pairs at 2.52 Å. An element's sites are numbered as they come in the structure. The real crystal's pattern can be another.", "Spin–orbit coupling is added to the collinear state by second variation. In r²SCAN the spin moments within atomic spheres are V −1.84, Fe1 2.58, Fe2 2.53, Fe3 2.48, Fe4 2.57, Al −0.16 μB. The magnetic atoms are taken to be those of V, Fe1, Fe2, Fe3 and Fe4.", "The spins lie in the plane at right angles to c. Along c they cost 0.0398 meV per magnetic atom more, so K = −0.44 MJ/m³, to within about 0.06 from the k-points and how they are summed.", "In meV per magnetic atom, the energy along a less that along c is made of −0.044 from spin–orbit coupling in second variation with smearing, +0.011 from removing the smearing and −0.006 from the dipolar fields between the atoms (without a sample's shape). Half the change in each element's spin–orbit energy is V +0.000, Fe −0.044, Al +0.000. That splits what two elements cause together equally between them, and would add up to the first part if second order were exact.", "Orbital moments are means over a site's atoms, projected on orthogonalised (Löwdin) atomic orbitals, in second variation, and positive where parallel to the atom's spin.", "As a magnet it has no easy axis, and so no magnetic hardness.", "The dipolar part is summed over the spin density of the run without spin–orbit coupling. It leaves out each atom's field on itself, taking an atom to be all the points that lie nearest to it.", "In its projected form, r²SCAN sees the spin density only along the direction that is being tested, so a tilt of the spins away from that direction has no exchange field. Symmetry lets the spins cant when they lie along some of these directions. The projected form leaves out the energy of that canting, which can exceed the whole anisotropy, and reverse its sign.", "The finest k-mesh has 2,304 points. The directions' energies are summed on it by tetrahedra, which have no smearing but converge more slowly with the k-mesh. The density, the spin and orbital moments and the elements' shares have a Gaussian smearing of 0.1 eV. The PAW data and the cutoff, of 561 eV, are the defaults of the DFT code.", "The remaining notes are on the crystal's structure and ground state.", "Started from a learned potential's guess instead, DFT relaxes the crystal into another form, with space group P4/mmm and 12.05 Å³ per atom, which is 29 meV per atom lower, and which the energy above the hull doesn't count."]}, "run_times": {"this_property": ["r²SCAN single point (12 atoms, 288 k-points, spin-polarised): 37 s on 4 vCPUs (Intel Xeon).", "NumPy and SciPy, dipolar sum over the spin density: 9 s on 4 vCPUs (Intel Xeon).", "r²SCAN single point with force-theorem magnetic anisotropy, continued from the converged state (12 atoms, 288 k-points, 2,304-point k-mesh for the non-self-consistent bands, spin-polarised): 5.6 min on 4 vCPUs (Intel Xeon).", "Together these used 25 vCPU-minutes."]}}